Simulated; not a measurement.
{"material": "amorphous SiO₂/largely crystalline HfO₂ with an oxide layer of 50% Lu and 50% Nd", "family": "dipole layers between amorphous silica and largely crystalline hafnia", "design": {"dopant": "Lu", "codopant": "Nd", "share": 50}, "added_cations_1e14_per_cm2": {"Lu": 3.63, "Nd": 3.63}, "method": "Learned potentials made this structure. NEP89 quenched the two films, and PET-MAD relaxed them, and then, with every mass set to 25 u, melted the middle of the stack at 5000 K, held it at 3200 K for 4.5 ps, cooled it to 1400 K in 9 ps and then to 100 K, and relaxed it. r²SCAN in our DFT code at 500 eV (PAW, Γ point, dipole correction) then relaxed it for up to 12 steps, towards 0.12 eV/Å. Atoms tagged 0 stayed where the potentials put them, and those tagged 2 moved as one body. The undoped stacks' and crystalline oxides' values were calculated beforehand in our DFT code, with the same PAW files. A threshold shift is the vacuum step of a blank, which is the same stack with a layer of HfO₂, less this stack's. The learned potential is poor for open 4f shells, so it melted La in place of Nd, and only the DFT relaxation tells the two apart. There Nd is trivalent, with its 4f electrons held in the core, so their levels are left out of the gap.", "check_against_measurements": "This method missed its check: for six elements, differences between mean shifts were 0.32 V off, where 0.25 was allowed and predicting no change gives 0.44. That supports a large change's direction, and not its size. The other quantities are unchecked. No measured shift was compared for Lu. No measured shift was compared for Nd.", "limits": "There is no silicon channel, gate metal or fixed charge, and the layer was put at the interface by hand. The potentials have no explicit long-range electrostatics. PET-MAD's energies favour large dipoles more than r²SCAN's do, so it probably exaggerates differences between layers. The slab's free faces can set its gap. The melt's height is fixed by an assumed volume for each oxide, which the added thickness mostly repeats.", "note": "This is one small glass. Its step scatters from glass to glass by 0.6 to 1.2 V, depending on the layer, so only the mean of many is a prediction. A state's shares are as our DFT code divides it among the atoms, and another division would give other shares.", "caution": "Some of these results are doubtful; see the notes after them.", "zero_of_the_shifts": "The blank only adds HfO₂ to HfO₂, which should shift nothing, yet its vacuum step lies 0.26 ± 0.05 V from that of the stack with no layer, for an unknown cause. So the zero of these shifts is unsure by about that much, and those from the blank were mostly more negative than the measured ones.", "threshold_shift_of_all_cells_V": {"mean": -0.295, "standard_error": 0.064, "cells": 128, "mean_from_the_stack_with_no_layer": -0.03}, "r2SCAN": {"vacuum_step_hafnia_less_silica_eV": -1.715, "slab_gap_eV": 4.035, "highest_filled_state_shares": {"Si": 0.01, "O": 0.87, "Hf": 0.01, "Nd": 0.0, "Lu": 0.11}, "lowest_empty_state_shares": {"Si": 0.0, "O": 0.4, "Hf": 0.59, "Nd": 0.01, "Lu": 0.0}, "threshold_shift_V": -0.063, "largest_force_left_eV_per_angstrom": 0.111, "dopants": {"Lu": {"effective_coordination_number": 4.9, "oxygen_bond_angstrom": 2.213, "share_of_its_oxygens_on_Si": 0.44, "share_of_its_oxygens_on_Hf": 0.5}, "Nd": {"effective_coordination_number": 5.18, "oxygen_bond_angstrom": 2.405, "share_of_its_oxygens_on_Si": 0.59, "share_of_its_oxygens_on_Hf": 0.35}}, "Si_O_Si_bridges": 42, "oxygens_on_one_Si": 12, "O_O_bonds": 0}, "structure_from_the_learned_potentials": {"cell_angstrom": [10.5, 10.5, 29.0], "elements": "Si O O Si O O O O O O O O O O Si O O O O Si O Si O Si O O O Si O O Si O Si Si O O O O O Si O O Si Si Si Si Si O O O O O O Si Si O O O Si Si Si Si O O O O O O Si Si O O O O O Hf O O Hf Hf O O O Hf Hf O Hf O Hf O O Hf O O O O O O O O O O Hf Hf O Hf O Hf Hf Hf O O Hf O O O O O O O O Hf O O O O O O Hf O O Hf O Hf Hf O Hf O Hf Hf Hf O O O Nd O Lu Lu Nd Nd O O O O O Lu O O O O Lu Nd O O", "tags": "01100000110010110111111101010010011001101110101111100110110000110000011012222112121222122211122222122121112111112111221112112121122211112221212211111111111111111111", "positions_angstrom": [[5.218, 5.362, 7.903], [3.054, 1.33, 12.301], [8.091, 3.597, 9.144], [4.324, 3.213, 6.014], [1.137, 1.319, 5.829], [6.629, 0.207, 6.032], [0.399, 10.289, 7.984], [4.559, 6.758, 7.344], [3.854, 6.728, 10.732], [1.923, 3.731, 14.525], [2.836, 3.386, 5.372], [2.194, 7.564, 6.559], [0.821, 8.124, 9.879], [7.838, 1.337, 8.149], [1.561, 3.588, 9.192], [8.445, 5.971, 9.765], [4.456, 1.588, 6.142], [9.29, 9.564, 9.852], [6.713, 7.054, 11.349], [1.243, 2.892, 15.734], [5.746, 5.448, 9.442], [4.175, 10.022, 9.298], [4.789, 9.309, 10.671], [6.99, 4.304, 13.178], [0.028, 6.51, 5.411], [10.496, 7.81, 12.604], [10.154, 7.907, 7.565], [1.114, 7.758, 11.445], [5.563, 3.87, 5.138], [4.366, 4.037, 7.436], [2.937, 5.403, 11.024], [4.326, 9.26, 6.191], [7.028, 4.199, 5.839], [9.182, 4.767, 8.944], [0.126, 4.306, 9.48], [3.38, 8.829, 8.556], [7.637, 2.713, 6.048], [3.449, 4.432, 12.158], [0.823, 0.214, 11.253], [1.472, 2.885, 6.108], [8.472, 3.968, 13.835], [8.884, 0.047, 12.34], [6.366, 7.331, 12.913], [0.607, 7.782, 6.241], [3.992, 8.127, 11.524], [0.201, 0.11, 6.362], [9.714, 0.229, 10.963], [7.146, 4.54, 11.575], [1.49, 6.114, 11.539], [10.468, 3.8, 16.273], [7.446, 0.773, 14.907], [1.792, 2.91, 7.7], [9.182, 0.542, 6.051], [6.987, 5.718, 10.468], [7.954, 2.038, 9.587], [9.522, 5.233, 7.461], [6.815, 1.636, 10.643], [2.668, 4.738, 9.551], [10.381, 8.952, 8.797], [7.81, 1.194, 6.547], [5.103, 0.162, 6.584], [3.623, 8.076, 7.13], [1.634, 2.532, 10.393], [9.385, 1.652, 10.264], [5.194, 0.178, 8.191], [0.514, 9.245, 5.527], [6.644, 5.122, 7.134], [0.252, 3.848, 5.635], [9.777, 5.136, 5.873], [2.163, 1.136, 10.994], [5.357, 2.347, 18.15], [8.309, 4.967, 5.152], [0.17, 9.994, 20.125], [5.404, 8.562, 22.038], [5.405, 5.842, 21.853], [1.907, 7.097, 23.435], [1.906, 5.843, 21.853], [8.923, 7.518, 18.039], [8.921, 6.236, 19.791], [5.402, 1.842, 23.427], [7.148, 10.019, 20.168], [3.652, 0.548, 23.791], [3.702, 9.971, 20.104], [7.153, 9.679, 22.324], [0.154, 4.434, 22.341], [1.901, 3.317, 22.045], [3.67, 8.674, 18.395], [7.15, 2.989, 23.861], [8.9, 1.842, 23.429], [8.903, 3.32, 22.048], [0.388, 9.181, 16.219], [3.668, 3.568, 18.444], [0.302, 2.039, 19.543], [7.152, 8.243, 23.857], [1.897, 0.593, 21.84], [8.907, 5.848, 21.859], [8.9, 0.595, 21.84], [1.905, 8.564, 22.037], [9.449, 6.695, 14.917], [0.151, 2.988, 23.862], [5.402, 0.591, 21.839], [8.903, 10.068, 18.208], [3.653, 4.432, 22.334], [1.874, 0.769, 19.799], [0.067, 4.739, 20.185], [5.399, 6.167, 19.753], [3.655, 8.245, 23.856], [1.884, 6.182, 19.728], [7.042, 3.522, 18.438], [10.476, 3.704, 18.4], [7.118, 8.615, 16.367], [3.673, 4.673, 20.178], [5.404, 7.095, 23.436], [6.567, 5.876, 13.745], [3.633, 7.21, 19.98], [3.467, 2.022, 19.724], [7.15, 0.547, 23.796], [3.657, 5.8, 23.808], [3.776, 9.16, 16.423], [5.298, 4.864, 18.173], [4.069, 1.021, 14.996], [3.654, 9.68, 22.32], [8.815, 2.332, 17.982], [1.852, 4.684, 18.305], [7.154, 5.8, 23.814], [4.813, 7.875, 12.903], [8.904, 8.566, 22.046], [8.827, 4.928, 18.24], [8.908, 0.899, 19.656], [5.404, 3.316, 22.042], [0.162, 5.801, 23.817], [1.9, 1.842, 23.428], [7.091, 4.731, 20.162], [5.425, 0.919, 19.696], [7.206, 8.762, 18.438], [0.152, 7.29, 19.88], [0.155, 9.682, 22.322], [0.149, 0.547, 23.797], [8.906, 7.098, 23.442], [0.152, 8.766, 18.208], [7.153, 4.434, 22.339], [1.933, 7.601, 18.163], [3.651, 2.989, 23.857], [0.158, 8.244, 23.855], [7.7, 6.212, 16.21], [2.278, 2.496, 16.972], [8.592, 2.461, 15.638], [3.723, 2.808, 13.573], [6.633, 0.653, 12.645], [9.311, 9.12, 14.445], [7.175, 8.557, 13.531], [5.936, 3.11, 13.444], [7.244, 3.856, 16.414], [1.944, 10.22, 18.122], [7.172, 2.012, 19.9], [2.227, 0.097, 15.998], [3.083, 0.571, 9.783], [5.418, 7.6, 18.243], [5.605, 10.203, 18.103], [7.192, 7.289, 19.949], [5.6, 10.242, 15.939], [0.039, 5.41, 13.596], [0.528, 1.494, 15.279], [2.477, 8.567, 11.898]]}, "structure_after_r2SCAN": {"cell_angstrom": [10.5, 10.5, 29.0], "elements": "Si O O Si O O O O O O O O O O Si O O O O Si O Si O Si O O O Si O O Si O Si Si O O O O O Si O O Si Si Si Si Si O O O O O O Si Si O O O Si Si Si Si O O O O O O Si Si O O O O O Hf O O Hf Hf O O O Hf Hf O Hf O Hf O O Hf O O O O O O O O O O Hf Hf O Hf O Hf Hf Hf O O Hf O O O O O O O O Hf O O O O O O Hf O O Hf O Hf Hf O Hf O Hf Hf Hf O O O Nd O Lu Lu Nd Nd O O O O O Lu O O O O Lu Nd O O", "tags": "01100000110010110111111101010010011001101110101111100110110000110000011012222112121222122211122222122121112111112111221112112121122211112221212211111111111111111111", "positions_angstrom": [[5.218, 5.362, 7.903], [3.075, 1.405, 12.18], [8.076, 3.656, 9.102], [4.324, 3.213, 6.014], [1.137, 1.319, 5.829], [6.629, 0.207, 6.032], [0.399, 10.289, 7.984], [4.559, 6.758, 7.344], [3.771, 6.899, 10.523], [1.992, 3.977, 14.145], [2.836, 3.386, 5.372], [2.194, 7.564, 6.559], [0.828, 8.124, 9.849], [7.838, 1.337, 8.149], [1.536, 3.661, 9.152], [8.434, 6.074, 9.679], [4.456, 1.588, 6.142], [9.29, 9.584, 9.835], [6.691, 7.201, 11.229], [1.333, 3.175, 15.382], [5.716, 5.497, 9.43], [4.136, 10.064, 9.266], [4.736, 9.431, 10.686], [7.059, 4.47, 13.057], [0.028, 6.51, 5.411], [10.448, 7.852, 12.528], [10.154, 7.907, 7.565], [1.099, 7.79, 11.414], [5.563, 3.87, 5.138], [4.366, 4.037, 7.436], [2.961, 5.525, 10.874], [4.326, 9.26, 6.191], [7.028, 4.199, 5.839], [9.169, 4.819, 8.941], [0.1, 4.354, 9.498], [3.38, 8.829, 8.556], [7.637, 2.713, 6.048], [3.681, 4.567, 11.892], [0.817, 0.289, 11.184], [1.472, 2.885, 6.108], [8.59, 4.168, 13.596], [8.868, 0.116, 12.267], [6.285, 7.47, 12.774], [0.607, 7.782, 6.241], [3.918, 8.206, 11.448], [0.201, 0.11, 6.362], [9.712, 0.283, 10.899], [7.162, 4.677, 11.468], [1.536, 6.16, 11.545], [10.564, 4.132, 15.864], [7.542, 0.933, 14.672], [1.792, 2.91, 7.7], [9.182, 0.542, 6.051], [6.978, 5.847, 10.382], [7.948, 2.107, 9.541], [9.522, 5.233, 7.461], [6.772, 1.746, 10.554], [2.612, 4.858, 9.424], [10.381, 8.952, 8.797], [7.81, 1.194, 6.547], [5.103, 0.162, 6.584], [3.623, 8.076, 7.13], [1.648, 2.63, 10.364], [9.369, 1.709, 10.224], [5.194, 0.178, 8.191], [0.514, 9.245, 5.527], [6.644, 5.122, 7.134], [0.252, 3.848, 5.635], [9.777, 5.136, 5.873], [2.152, 1.205, 10.9], [5.384, 2.681, 17.768], [8.309, 4.967, 5.152], [0.216, 10.357, 19.693], [5.432, 8.946, 21.606], [5.434, 6.227, 21.422], [1.936, 7.481, 23.004], [1.935, 6.228, 21.422], [8.961, 7.857, 17.682], [8.965, 6.577, 19.372], [5.43, 2.226, 22.995], [7.179, 10.369, 19.751], [3.681, 0.933, 23.36], [3.731, 10.334, 19.688], [7.182, 10.063, 21.892], [0.183, 4.818, 21.91], [1.93, 3.701, 21.613], [3.713, 8.998, 17.994], [7.179, 3.373, 23.43], [8.929, 2.226, 22.998], [8.932, 3.704, 21.617], [0.412, 9.453, 15.835], [3.711, 3.91, 18.017], [0.368, 2.396, 19.111], [7.181, 8.627, 23.426], [1.926, 0.977, 21.409], [8.936, 6.232, 21.428], [8.929, 0.979, 21.409], [1.934, 8.948, 21.606], [9.305, 6.936, 14.766], [0.18, 3.372, 23.431], [5.431, 0.975, 21.408], [8.94, 10.409, 17.792], [3.682, 4.816, 21.902], [1.928, 1.12, 19.353], [0.089, 5.095, 19.761], [5.436, 6.499, 19.326], [3.684, 8.629, 23.425], [1.926, 6.535, 19.304], [7.077, 3.829, 18.034], [10.52, 4.063, 17.989], [7.214, 8.865, 16.007], [3.719, 5.044, 19.745], [5.433, 7.479, 23.005], [6.62, 6.048, 13.63], [3.677, 7.568, 19.561], [3.495, 2.387, 19.319], [7.179, 0.931, 23.365], [3.686, 6.184, 23.377], [3.798, 9.339, 16.011], [5.363, 5.207, 17.728], [4.164, 1.199, 14.665], [3.683, 10.064, 21.888], [8.887, 2.661, 17.594], [1.883, 5.041, 17.896], [7.183, 6.184, 23.382], [4.683, 7.78, 12.812], [8.933, 8.95, 21.614], [8.848, 5.266, 17.809], [8.968, 1.249, 19.227], [5.433, 3.7, 21.611], [0.19, 6.185, 23.385], [1.929, 2.226, 22.997], [7.125, 5.078, 19.742], [5.448, 1.261, 19.272], [7.262, 9.087, 18.077], [0.196, 7.642, 19.491], [0.184, 10.066, 21.89], [0.178, 0.931, 23.366], [8.935, 7.483, 23.01], [0.19, 9.09, 17.823], [7.182, 4.818, 21.907], [1.964, 7.937, 17.764], [3.68, 3.373, 23.426], [0.187, 8.629, 23.424], [7.586, 6.458, 15.98], [2.398, 2.869, 16.601], [8.66, 2.662, 15.306], [3.818, 2.989, 13.311], [6.63, 0.753, 12.483], [9.129, 9.26, 14.301], [6.928, 8.83, 13.326], [6.041, 3.257, 13.344], [7.278, 4.085, 16.029], [2.009, 10.554, 17.674], [7.217, 2.337, 19.477], [2.248, 0.258, 15.518], [3.021, 0.622, 9.665], [5.479, 7.919, 17.832], [5.609, 10.504, 17.698], [7.228, 7.629, 19.563], [5.644, 10.4, 15.557], [0.034, 5.601, 13.54], [0.602, 1.778, 14.994], [2.422, 8.652, 11.872]]}, "notes_on_the_results": {"known_limit": "Where our DFT code holds a lanthanide's 4f shell in the core, it uses pslibrary's PAW files with an added f projector. That projector was set by agreement with VASP, so a repeat in VASP isn't wholly independent. "}, "run_times": ["melt and quench of 2 cells with the learned potential PET-MAD, 64 runs (164 atoms): 2,451 to 6,297 s each on 4 vCPUs (AMD EPYC, Intel Xeon).", "r²SCAN relaxation in our DFT code, 128 runs (164 atoms): 128 to 1,250 s each on 16 vCPUs (AMD EPYC, Intel Xeon).", "HSE06 single point in our DFT code, 4 runs (164 atoms): 422 to 1,020 s each on 16 vCPUs (AMD EPYC, Intel Xeon)."]}